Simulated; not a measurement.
{"step": "BHI2* → BI2* + H*", "face": "Mo(110)", "about": "Part of a network of reactions for the thermal atomic layer deposition of Mo on itself. The slab was cut from the crystal at rev-vdW-DF2's lattice (a = 3.149 Å), and is 6.7 Å thick, with its lowest 50% of atoms held. In rev-vdW-DF2's tests of this slab with Cl, CO and an adatom, a finer k-mesh than the energies' moved an energy of adsorption by up to 0.03 eV (1.5%), a wider cell (where the site was the same) by 0.02 eV (0.8%), and more held layers by 0.02 eV (0.9%), where the percentages are of those energies' mean size. ", "method": "Plane-wave PAW DFT in our DFT code. rev-vdW-DF2 made the structures and vibrations, from starts that learned potentials proposed, and r²SCAN+rVV10, optB88-vdW and RPBE are single points on those structures. optB88-vdW is close kin to rev-vdW-DF2, so their agreement shows little, and RPBE has no dispersion, so it binds large fragments too weakly. A star marks what is adsorbed. Each fragment is alone in its cell on a clean face, where a film that grows is crowded and rough. Energies are electronic, with no zero-point energy unless they say so. The slab is Mo64, with its lowest 32 atoms held, in a cell of 1.12 nm² by 25 Å, with a dipole correction. Its k-mesh is 2×2 shifted for structures and 3×3 for energies, which are extrapolated from a Gaussian smearing of 0.2 eV. Each energy had a search for lower electronic states. rev-vdW-DF2's also tested for a magnet, and the other methods have spin only where it found one. Reactants and products are each at their lowest found, and apart, from runs that aren't among those timed here.", "search": "The learned potential PET-MAD began 36 scans and 80 guesses with the bonds half made, and refined the lowest.", "known_errors": ["Against 9 binding energies of H, O and small molecules on Ru, Rh and Ir, derived from measurements, the mean absolute error was 0.33 eV (29% of the mean size) in rev-vdW-DF2, 0.49 (43%) in r²SCAN+rVV10, 0.33 (29%) in optB88-vdW and 0.29 (25%) in RPBE. In rev-vdW-DF2, all of them were too strong. RPBE's error is mostly that of NH₃ and two alkanes, which it binds too weakly or not at all. In rev-vdW-DF2, 7 differences between them of over 0.2 eV (0.61 on average) were 25% off, and 100% had the right sign. So rev-vdW-DF2 missed our pass mark (0.2 eV and 25%, with differences under 50% off and 85% right in sign). Trends between faces are barely tested. No measured case had a halogen, a precursor or a large ligand, or was on Mo or a compound.", "A random 162 steps were searched again on PET-MAD alone, about three times as hard and from another seed. In rev-vdW-DF2 its top was over 0.1 eV lower (about 14% of a typical barrier) in 24, and that much higher in 11. Only 10 of the lower ones were converged saddles that lead to the products, and those were at most 0.5 eV lower.", "As a test of the program alone, VASP made r²SCAN+rVV10 single points on the same structures for 1099 steps of smaller fragments without spin. Its barriers differed from our DFT code's by a mean 0.004 eV (0.6% of their mean size), and by at most 0.03."], "outcome": "Its barrier is unknown, which doesn't show that the step is slow. The search with the potential found no path from these reactants to these products.", "notes": ["BI2* has no energy, as it relaxed to B* + 2 I*."], "run_times": ["a search for a fragment's poses with the learned potential PET-MAD (68 atoms): 519 s on 16 vCPUs (Intel Xeon).", "a search for a step's saddles with the learned potential PET-MAD (68 atoms): 1,616 s on 16 vCPUs (AMD EPYC)."]}